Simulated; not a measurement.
{"material": "amorphous Ti₀.₆Sr₀.₄O₁.₆ on Si", "family": "amorphous insulators on silicon, germanium and other cubic channels", "design": {"channel": "Si", "host": "Ti", "guest": "Sr", "share": 0.4, "nitrogen": 0}, "what": "one periodic stack of amorphous Ti₀.₆Sr₀.₄O₁.₆ and Si(001), with two interfaces", "formula": "Sr18Ti27O88Si88", "method": "A stack is periodic, with two abrupt interfaces on Si(001), and has no native oxide, interlayer, hydrogen or fixed charge. The insulator has just enough extra anions to take the electrons of the faces' cut bonds. The insulator was melted and quenched between the faces by the learned potential PET-MAD, with every mass set to 25 u, under restraints that keep the channel whole, its back bonds free of anions, the anions apart and the film unpolarised. Then r²SCAN relaxed it for up to about eight steps at one k-point, with the channel's inner planes held, and lined up the two sides by the potentials at their atoms. The insulator's edges are medians over 6 cells of the glass alone, which PET-MAD quenched and r²SCAN relaxed. They are from PBE0 with 1/ε∞ of exact exchange, in one snapshot of PET-MAD's zero-point and 300 K vibrations. The channel's edges are HSE06's at r²SCAN's lattice, with the valence edge raised as spin–orbit coupling raises r²SCAN's. The code is our DFT code, but for the channel's lattice and spin–orbit shift and the glass's ε∞, which are VASP's.", "check_against_measurements": {"summary": "This method failed its check, against internal photoemission from one group on 12 channels and photoemission from seven groups on silicon. Between channels, a change in the insulator's conduction edge over the channel's valence edge was 0.68 eV off (root mean square), where 0.5 was allowed and predicting no change gives 0.70. A change of insulator was 0.69 eV off for electrons, against 0.64, and 0.87 for holes, against 0.92. Without silica, both were about twice as far off as predicting no change. Against internal photoemission, the conduction edges of insulators other than silica lay 0.5 eV too low on silicon, on average, and 0.5 eV too high on germanium. Barriers for holes were 0.7 eV too high on average, and Al₂O₃'s and HfO₂'s on silicon 0.9 to 2.3 eV too high. Nine of the alloy channels weren't compared, SiGe among them. The channel's gap, which the barrier for electrons subtracts, is unchecked, as are the density, the permittivity and the bonds.", "properties": {}}, "caveats": ["The potential feels no long-range field, and it sets where the ions near the interface end up, and so the interface's dipole. Melting eight pairs again in r²SCAN moved their mean barriers by up to 0.7 eV, and the standard errors leave that out.", "A stack has a gap if r²SCAN gives it over 0.3 eV at its one k-point. The others are averaged in, and the mean is unsound if they are the majority.", "By our own rule, a cell is partly crystallised if its cations' strongest Bragg peak is over half a perfect crystal's. Glassy ones have 0.15 to 0.4 of it, and some lie between.", "The hybrid's gaps of these glasses can miss those of real films by about 2 eV either way. Silica's is 9.9 eV against a measured 8.9 (Afanas'ev and Stesmans, 2000)."], "against_photoemission": "This very pair wasn't compared. In the check's TiO₂ on Si, the barrier for holes is 1.13 eV above one group's measured value. This design may miss by another amount.", "this_stack": {"electron_barrier_ev": 1.081, "hole_barrier_ev": 3.419, "r2scan_gap_at_one_k_point_ev": 0.796}, "mean_of_all_stacks": {"electron_barrier_ev": 0.91, "hole_barrier_ev": 3.591, "percent_with_a_gap": 90.0}, "partly_crystallised": false, "strongest_bragg_peak_of_the_cations": 0.242, "mean_atom_of_the_channel_faces": {"bonds_to_insulator_anions": 2.0, "bonds_to_insulator_cations": 0.0, "bonds_along_the_face": 0.0, "share_with_under_four_bonds": 0.0}, "largest_force_left_ev_angstrom": 0.464, "quench_ps": 14.1, "structure_from_learned_potential": {"lattice_angstrom": [[10.88, 0.0, 0.0], [0.0, 10.88, 0.0], [0.0, 0.0, 32.311]], "sites_fractional": [["Si", 0.9748, 0.9857, 0.4177], ["Si", 0.2547, 0.2723, 0.4196], ["Si", 0.0118, 0.529, 0.4245], ["Si", 0.2267, 0.7322, 0.4227], ["Si", 0.5306, 0.0251, 0.4274], ["Si", 0.7405, 0.2318, 0.4186], ["Si", 0.4636, 0.4803, 0.4231], ["Si", 0.7711, 0.7755, 0.4214], ["Si", 0.1149, 0.3829, 0.3795], ["Si", 0.3752, 0.1233, 0.3838], ["Si", 0.1245, 0.8763, 0.3801], ["Si", 0.3712, 0.6282, 0.3797], ["Si", 0.62, 0.3775, 0.3807], ["Si", 0.8718, 0.1242, 0.3748], ["Si", 0.6253, 0.8814, 0.3803], ["Si", 0.8764, 0.6328, 0.3789], ["Si", 0.0008, 0.2518, 0.3365], ["Si", 0.2522, 0.0018, 0.3389], ["Si", 0.0021, 0.7522, 0.3363], ["Si", 0.2473, 0.5012, 0.337], ["Si", 0.497, 0.2486, 0.3383], ["Si", 0.7472, 0.9976, 0.3351], ["Si", 0.5016, 0.7517, 0.3384], ["Si", 0.7486, 0.5024, 0.3384], ["Si", 0.125, 0.125, 0.2946], ["Si", 0.375, 0.375, 0.2946], ["Si", 0.125, 0.625, 0.2946], ["Si", 0.375, 0.875, 0.2946], ["Si", 0.625, 0.125, 0.2946], ["Si", 0.875, 0.375, 0.2946], ["Si", 0.625, 0.625, 0.2946], ["Si", 0.875, 0.875, 0.2946], ["Si", 0.0, 0.0, 0.2525], ["Si", 0.25, 0.25, 0.2525], ["Si", 0.0, 0.5, 0.2525], ["Si", 0.25, 0.75, 0.2525], ["Si", 0.5, 0.0, 0.2525], ["Si", 0.75, 0.25, 0.2525], ["Si", 0.5, 0.5, 0.2525], ["Si", 0.75, 0.75, 0.2525], ["Si", 0.125, 0.375, 0.2104], ["Si", 0.375, 0.125, 0.2104], ["Si", 0.125, 0.875, 0.2104], ["Si", 0.375, 0.625, 0.2104], ["Si", 0.625, 0.375, 0.2104], ["Si", 0.875, 0.125, 0.2104], ["Si", 0.625, 0.875, 0.2104], ["Si", 0.875, 0.625, 0.2104], ["Si", 0.0, 0.25, 0.1684], ["Si", 0.25, 0.0, 0.1684], ["Si", 0.0, 0.75, 0.1684], ["Si", 0.25, 0.5, 0.1684], ["Si", 0.5, 0.25, 0.1684], ["Si", 0.75, 0.0, 0.1684], ["Si", 0.5, 0.75, 0.1684], ["Si", 0.75, 0.5, 0.1684], ["Si", 0.125, 0.125, 0.1263], ["Si", 0.375, 0.375, 0.1263], ["Si", 0.125, 0.625, 0.1263], ["Si", 0.375, 0.875, 0.1263], ["Si", 0.625, 0.125, 0.1263], ["Si", 0.875, 0.375, 0.1263], ["Si", 0.625, 0.625, 0.1263], ["Si", 0.875, 0.875, 0.1263], ["Si", 0.9997, 0.9958, 0.0824], ["Si", 0.25, 0.2545, 0.0849], ["Si", 0.9952, 0.5032, 0.083], ["Si", 0.2529, 0.748, 0.0842], ["Si", 0.4978, 0.0008, 0.0853], ["Si", 0.7534, 0.2493, 0.0828], ["Si", 0.5018, 0.4957, 0.0827], ["Si", 0.7543, 0.749, 0.0837], ["Si", 0.1236, 0.3773, 0.0428], ["Si", 0.3801, 0.1331, 0.0436], ["Si", 0.1269, 0.8649, 0.0405], ["Si", 0.3729, 0.6209, 0.0416], ["Si", 0.6347, 0.3772, 0.0388], ["Si", 0.8707, 0.118, 0.0393], ["Si", 0.6182, 0.8703, 0.0452], ["Si", 0.8804, 0.6333, 0.0374], ["Si", 0.0243, 0.2276, 0.0021], ["Si", 0.2389, 0.0159, 0.0062], ["Si", 0.0323, 0.7289, 0.9907], ["Si", 0.2331, 0.5136, 0.9992], ["Si", 0.5318, 0.2259, 0.9996], ["Si", 0.7227, 0.9983, 0.0006], ["Si", 0.5158, 0.73, 0.0013], ["Si", 0.7337, 0.5305, 0.9961], ["Ti", 0.9243, 0.9574, 0.5054], ["Ti", 0.9155, 0.6242, 0.6792], ["Sr", 0.8977, 0.3819, 0.9046], ["O", 0.0536, 0.2631, 0.7577], ["O", 0.4785, 0.9629, 0.5615], ["O", 0.6956, 0.431, 0.5458], ["O", 0.6247, 0.2775, 0.6176], ["O", 0.2325, 0.4423, 0.6561], ["O", 0.7944, 0.2231, 0.665], ["O", 0.5018, 0.267, 0.9513], ["O", 0.236, 0.1329, 0.8012], ["O", 0.4031, 0.2134, 0.5738], ["O", 0.5346, 0.6991, 0.5619], ["Sr", 0.4533, 0.4713, 0.9083], ["Sr", 0.9046, 0.1018, 0.716], ["Sr", 0.4252, 0.0236, 0.8261], ["Ti", 0.6117, 0.164, 0.9152], ["O", 0.4976, 0.5334, 0.4682], ["O", 0.2707, 0.7765, 0.4692], ["O", 0.1271, 0.1134, 0.9942], ["Ti", 0.0913, 0.8814, 0.7801], ["O", 0.0547, 0.7165, 0.7946], ["Ti", 0.4246, 0.785, 0.5914], ["O", 0.5928, 0.6147, 0.8705], ["Ti", 0.8414, 0.993, 0.8239], ["O", 0.5026, 0.8558, 0.7287], ["O", 0.0747, 0.3159, 0.8432], ["O", 0.6754, 0.5106, 0.6283], ["Ti", 0.6577, 0.5729, 0.577], ["O", 0.2677, 0.8462, 0.7775], ["O", 0.3259, 0.3133, 0.873], ["O", 0.2327, 0.0774, 0.5245], ["O", 0.9979, 0.785, 0.946], ["O", 0.8104, 0.288, 0.4565], ["Sr", 0.1286, 0.4857, 0.7424], ["Ti", 0.6748, 0.1085, 0.6472], ["Ti", 0.1819, 0.1673, 0.7449], ["O", 0.0206, 0.8279, 0.5226], ["O", 0.3367, 0.6706, 0.6202], ["O", 0.0878, 0.9488, 0.829], ["O", 0.4657, 0.6767, 0.7886], ["Ti", 0.3749, 0.7537, 0.7495], ["O", 0.3277, 0.865, 0.8812], ["O", 0.2945, 0.6427, 0.7146], ["O", 0.5802, 0.4276, 0.8015], ["O", 0.2322, 0.5471, 0.8688], ["Ti", 0.9081, 0.6287, 0.8044], ["O", 0.7945, 0.6542, 0.5677], ["O", 0.8506, 0.9023, 0.8684], ["O", 0.5136, 0.4046, 0.7206], ["O", 0.1369, 0.0996, 0.8921], ["Sr", 0.5082, 0.7583, 0.4876], ["Ti", 0.24, 0.6054, 0.6601], ["O", 0.1722, 0.608, 0.5324], ["O", 0.1154, 0.3056, 0.5402], ["O", 0.9515, 0.5038, 0.4685], ["O", 0.5201, 0.0193, 0.9024], ["O", 0.7701, 0.1735, 0.9178], ["O", 0.6884, 0.0716, 0.8212], ["O", 0.8672, 0.4585, 0.6784], ["O", 0.2979, 0.9198, 0.6837], ["O", 0.3011, 0.9932, 0.9606], ["Ti", 0.3352, 0.0661, 0.5689], ["O", 0.7088, 0.7071, 0.4595], ["O", 0.2329, 0.0648, 0.6147], ["O", 0.6206, 0.63, 0.9857], ["O", 0.506, 0.8506, 0.6368], ["O", 0.1272, 0.6242, 0.4326], ["O", 0.7335, 0.6477, 0.7922], ["Ti", 0.2294, 0.4059, 0.8427], ["Ti", 0.4602, 0.9412, 0.68], ["Ti", 0.157, 0.0108, 0.6649], ["O", 0.2995, 0.4436, 0.9622], ["O", 0.0775, 0.6456, 0.661], ["Ti", 0.785, 0.375, 0.6347], ["O", 0.6996, 0.0381, 0.5954], ["Ti", 0.4351, 0.3455, 0.764], ["O", 0.7859, 0.5046, 0.9508], ["O", 0.7973, 0.3364, 0.8405], ["O", 0.1331, 0.6174, 0.9825], ["O", 0.8899, 0.9187, 0.7746], ["O", 0.3586, 0.3753, 0.4353], ["O", 0.6108, 0.1855, 0.5279], ["O", 0.6326, 0.1334, 0.4303], ["O", 0.2991, 0.429, 0.7896], ["O", 0.6197, 0.1059, 0.9855], ["O", 0.9425, 0.4695, 0.7874], ["Sr", 0.9634, 0.5114, 0.5427], ["O", 0.9396, 0.1342, 0.8276], ["O", 0.111, 0.0019, 0.7375], ["Sr", 0.9416, 0.0231, 0.9286], ["Ti", 0.1051, 0.1703, 0.5088], ["O", 0.1293, 0.1685, 0.684], ["Sr", 0.849, 0.8637, 0.6055], ["Sr", 0.4215, 0.3126, 0.659], ["O", 0.4694, 0.4431, 0.5677], ["Ti", 0.9172, 0.304, 0.8033], ["O", 0.7905, 0.254, 0.7687], ["Sr", 0.2525, 0.2328, 0.9378], ["Sr", 0.0996, 0.2777, 0.6174], ["Ti", 0.6289, 0.0308, 0.5425], ["Sr", 0.7362, 0.8125, 0.7284], ["O", 0.286, 0.8329, 0.5584], ["O", 0.0126, 0.9566, 0.6521], ["O", 0.7615, 0.9413, 0.521], ["O", 0.5081, 0.1003, 0.6672], ["Ti", 0.4069, 0.9109, 0.9245], ["O", 0.8078, 0.7312, 0.6619], ["O", 0.7684, 0.9209, 0.9618], ["Ti", 0.6553, 0.2431, 0.8174], ["O", 0.0162, 0.0454, 0.4623], ["O", 0.5798, 0.2549, 0.8693], ["O", 0.9027, 0.6473, 0.7333], ["Ti", 0.1105, 0.1323, 0.8409], ["Sr", 0.3066, 0.4249, 0.5166], ["Ti", 0.1815, 0.7645, 0.521], ["O", 0.0087, 0.2698, 0.9551], ["O", 0.9071, 0.3733, 0.6], ["Sr", 0.7258, 0.4817, 0.4726], ["O", 0.3195, 0.2546, 0.7301], ["O", 0.7297, 0.9914, 0.681], ["Ti", 0.5693, 0.3155, 0.5656], ["O", 0.9137, 0.6221, 0.8587], ["O", 0.875, 0.8821, 0.4384], ["O", 0.9755, 0.0789, 0.5375], ["O", 0.4674, 0.7841, 0.9571], ["O", 0.5109, 0.9706, 0.4725], ["Sr", 0.1234, 0.7408, 0.8747], ["Ti", 0.5889, 0.5923, 0.8169], ["Sr", 0.7292, 0.452, 0.7383], ["O", 0.1849, 0.24, 0.4622], ["O", 0.5121, 0.2075, 0.7868], ["Sr", 0.7703, 0.7293, 0.913]]}, "structure_after_r2scan": {"lattice_angstrom": [[10.88, 0.0, 0.0], [0.0, 10.88, 0.0], [0.0, 0.0, 32.311]], "sites_fractional": [["Si", 0.9771, 0.9848, 0.4179], ["Si", 0.2611, 0.2702, 0.4168], ["Si", 0.0154, 0.5262, 0.4244], ["Si", 0.229, 0.729, 0.422], ["Si", 0.5387, 0.0232, 0.4281], ["Si", 0.7429, 0.2341, 0.4192], ["Si", 0.469, 0.4807, 0.4205], ["Si", 0.7751, 0.7741, 0.422], ["Si", 0.1165, 0.3806, 0.3794], ["Si", 0.3798, 0.1182, 0.3843], ["Si", 0.1262, 0.8754, 0.3806], ["Si", 0.3735, 0.6285, 0.3788], ["Si", 0.6244, 0.3781, 0.3802], ["Si", 0.8741, 0.1251, 0.3759], ["Si", 0.6291, 0.8797, 0.3811], ["Si", 0.8796, 0.6316, 0.3797], ["Si", 0.0011, 0.2514, 0.3362], ["Si", 0.2533, 0.0012, 0.3387], ["Si", 0.0026, 0.752, 0.3364], ["Si", 0.2472, 0.5009, 0.3367], ["Si", 0.4988, 0.2482, 0.3384], ["Si", 0.7489, 0.9987, 0.3356], ["Si", 0.5033, 0.7532, 0.338], ["Si", 0.7508, 0.5034, 0.3381], ["Si", 0.125, 0.125, 0.2946], ["Si", 0.375, 0.375, 0.2946], ["Si", 0.125, 0.625, 0.2946], ["Si", 0.375, 0.875, 0.2946], ["Si", 0.625, 0.125, 0.2946], ["Si", 0.875, 0.375, 0.2946], ["Si", 0.625, 0.625, 0.2946], ["Si", 0.875, 0.875, 0.2946], ["Si", 0.0, 0.0, 0.2525], ["Si", 0.25, 0.25, 0.2525], ["Si", 0.0, 0.5, 0.2525], ["Si", 0.25, 0.75, 0.2525], ["Si", 0.5, 0.0, 0.2525], ["Si", 0.75, 0.25, 0.2525], ["Si", 0.5, 0.5, 0.2525], ["Si", 0.75, 0.75, 0.2525], ["Si", 0.125, 0.375, 0.2104], ["Si", 0.375, 0.125, 0.2104], ["Si", 0.125, 0.875, 0.2104], ["Si", 0.375, 0.625, 0.2104], ["Si", 0.625, 0.375, 0.2104], ["Si", 0.875, 0.125, 0.2104], ["Si", 0.625, 0.875, 0.2104], ["Si", 0.875, 0.625, 0.2104], ["Si", 0.0, 0.25, 0.1684], ["Si", 0.25, 0.0, 0.1684], ["Si", 0.0, 0.75, 0.1684], ["Si", 0.25, 0.5, 0.1684], ["Si", 0.5, 0.25, 0.1684], ["Si", 0.75, 0.0, 0.1684], ["Si", 0.5, 0.75, 0.1684], ["Si", 0.75, 0.5, 0.1684], ["Si", 0.125, 0.125, 0.1263], ["Si", 0.375, 0.375, 0.1263], ["Si", 0.125, 0.625, 0.1263], ["Si", 0.375, 0.875, 0.1263], ["Si", 0.625, 0.125, 0.1263], ["Si", 0.875, 0.375, 0.1263], ["Si", 0.625, 0.625, 0.1263], ["Si", 0.875, 0.875, 0.1263], ["Si", 0.0001, 0.9964, 0.0827], ["Si", 0.2502, 0.2536, 0.0847], ["Si", 0.9955, 0.5025, 0.0834], ["Si", 0.2526, 0.748, 0.0845], ["Si", 0.4986, 0.0001, 0.0849], ["Si", 0.7539, 0.2483, 0.0824], ["Si", 0.5034, 0.494, 0.083], ["Si", 0.753, 0.7492, 0.0836], ["Si", 0.1199, 0.3738, 0.043], ["Si", 0.3798, 0.132, 0.043], ["Si", 0.1257, 0.8655, 0.0409], ["Si", 0.3719, 0.6176, 0.0429], ["Si", 0.634, 0.3747, 0.0379], ["Si", 0.8721, 0.1165, 0.039], ["Si", 0.6173, 0.8692, 0.0438], ["Si", 0.8804, 0.6328, 0.0382], ["Si", 0.0237, 0.2253, 0.0005], ["Si", 0.2374, 0.0153, 0.0066], ["Si", 0.0306, 0.7288, 0.992], ["Si", 0.2289, 0.5121, 0.0013], ["Si", 0.5319, 0.222, 0.9987], ["Si", 0.7261, 0.9964, 1.0], ["Si", 0.5144, 0.7232, 0.002], ["Si", 0.7366, 0.5286, 0.9969], ["Ti", 0.9332, 0.9563, 0.5065], ["Ti", 0.9235, 0.6124, 0.6785], ["Sr", 0.8877, 0.3791, 0.9039], ["O", 0.0568, 0.2282, 0.7571], ["O", 0.4884, 0.9278, 0.5563], ["O", 0.6739, 0.4245, 0.5472], ["O", 0.6199, 0.2714, 0.6202], ["O", 0.2287, 0.4413, 0.6627], ["O", 0.7992, 0.2079, 0.6624], ["O", 0.4993, 0.2563, 0.9499], ["O", 0.2489, 0.113, 0.7984], ["O", 0.4265, 0.1574, 0.5831], ["O", 0.539, 0.6719, 0.5608], ["Sr", 0.4154, 0.5381, 0.9101], ["Sr", 0.9059, 0.0844, 0.7128], ["Sr", 0.4381, 0.0205, 0.8295], ["Ti", 0.6065, 0.1524, 0.9151], ["O", 0.5002, 0.5311, 0.4665], ["O", 0.2754, 0.7752, 0.4685], ["O", 0.1293, 0.114, 0.9918], ["Ti", 0.0933, 0.868, 0.7771], ["O", 0.052, 0.7107, 0.7956], ["Ti", 0.4323, 0.7634, 0.5903], ["O", 0.5967, 0.6051, 0.8685], ["Ti", 0.861, 0.98, 0.8222], ["O", 0.5059, 0.8359, 0.7267], ["O", 0.0907, 0.3074, 0.8394], ["O", 0.6804, 0.5025, 0.6296], ["Ti", 0.6726, 0.5654, 0.5782], ["O", 0.2702, 0.8321, 0.7773], ["O", 0.3383, 0.3395, 0.8755], ["O", 0.2476, 0.0721, 0.5232], ["O", 0.995, 0.7812, 0.9465], ["O", 0.8091, 0.2859, 0.4588], ["Sr", 0.1494, 0.4425, 0.7372], ["Ti", 0.6699, 0.0986, 0.645], ["Ti", 0.1904, 0.1443, 0.7427], ["O", 0.0279, 0.8249, 0.5221], ["O", 0.3432, 0.6521, 0.6197], ["O", 0.0845, 0.945, 0.8249], ["O", 0.473, 0.6597, 0.7879], ["Ti", 0.3783, 0.7393, 0.7499], ["O", 0.3254, 0.8459, 0.8828], ["O", 0.2935, 0.6329, 0.7159], ["O", 0.586, 0.4084, 0.7994], ["O", 0.2244, 0.557, 0.8663], ["Ti", 0.9138, 0.6088, 0.8018], ["O", 0.8113, 0.6409, 0.5674], ["O", 0.8651, 0.8883, 0.867], ["O", 0.5183, 0.3864, 0.7182], ["O", 0.1632, 0.0951, 0.8878], ["Sr", 0.5119, 0.7533, 0.4873], ["Ti", 0.2407, 0.6018, 0.6608], ["O", 0.1772, 0.6042, 0.5304], ["O", 0.1197, 0.2958, 0.5386], ["O", 0.9567, 0.4987, 0.4688], ["O", 0.5208, 0.9994, 0.9051], ["O", 0.7633, 0.1745, 0.9169], ["O", 0.7061, 0.0503, 0.8164], ["O", 0.8761, 0.446, 0.6765], ["O", 0.3036, 0.8949, 0.6798], ["O", 0.2997, 0.982, 0.9616], ["Ti", 0.3398, 0.0286, 0.5681], ["O", 0.7135, 0.7063, 0.4606], ["O", 0.2271, 0.0273, 0.6111], ["O", 0.6237, 0.6286, 0.9866], ["O", 0.5162, 0.8328, 0.6339], ["O", 0.1329, 0.6191, 0.4338], ["O", 0.7386, 0.6266, 0.7898], ["Ti", 0.2365, 0.4115, 0.8418], ["Ti", 0.465, 0.9207, 0.6779], ["Ti", 0.1607, 0.9913, 0.6636], ["O", 0.2934, 0.4451, 0.963], ["O", 0.0801, 0.651, 0.6579], ["Ti", 0.7846, 0.3621, 0.6339], ["O", 0.6904, 0.0333, 0.5932], ["Ti", 0.4451, 0.3335, 0.7631], ["O", 0.7917, 0.5082, 0.9514], ["O", 0.7961, 0.3209, 0.8382], ["O", 0.1321, 0.618, 0.984], ["O", 0.9013, 0.9105, 0.7708], ["O", 0.364, 0.3746, 0.4317], ["O", 0.6046, 0.1773, 0.5256], ["O", 0.6335, 0.1372, 0.4301], ["O", 0.3132, 0.4242, 0.79], ["O", 0.6222, 0.1033, 0.9858], ["O", 0.9528, 0.4504, 0.7845], ["Sr", 0.9789, 0.4982, 0.5427], ["O", 0.9449, 0.1284, 0.8331], ["O", 0.1195, 0.9807, 0.7315], ["Sr", 0.9428, 0.029, 0.9264], ["Ti", 0.1188, 0.1626, 0.506], ["O", 0.1599, 0.1523, 0.6801], ["Sr", 0.8397, 0.8602, 0.6072], ["Sr", 0.4033, 0.2892, 0.6571], ["O", 0.4311, 0.3893, 0.566], ["Ti", 0.9202, 0.289, 0.8026], ["O", 0.7998, 0.237, 0.7665], ["Sr", 0.2626, 0.2377, 0.9367], ["Sr", 0.0609, 0.2072, 0.6069], ["Ti", 0.624, 0.0202, 0.5371], ["Sr", 0.7392, 0.7988, 0.7275], ["O", 0.2907, 0.8226, 0.5592], ["O", 0.0055, 0.9706, 0.649], ["O", 0.7724, 0.9416, 0.5225], ["O", 0.5072, 0.0823, 0.6689], ["Ti", 0.402, 0.8967, 0.926], ["O", 0.8125, 0.7179, 0.6621], ["O", 0.7717, 0.925, 0.9595], ["Ti", 0.6611, 0.2203, 0.8136], ["O", 0.0227, 0.0441, 0.4628], ["O", 0.5721, 0.2059, 0.8627], ["O", 0.91, 0.6348, 0.7327], ["Ti", 0.1225, 0.127, 0.8378], ["Sr", 0.3027, 0.4244, 0.5083], ["Ti", 0.1863, 0.76, 0.52], ["O", 0.0045, 0.2634, 0.9527], ["O", 0.8986, 0.3551, 0.5961], ["Sr", 0.728, 0.48, 0.4748], ["O", 0.3133, 0.2561, 0.7312], ["O", 0.7309, 0.9759, 0.677], ["Ti", 0.5572, 0.2929, 0.5665], ["O", 0.9132, 0.6027, 0.8565], ["O", 0.878, 0.8825, 0.4393], ["O", 0.9922, 0.0749, 0.5397], ["O", 0.458, 0.7604, 0.956], ["O", 0.5326, 0.9701, 0.4749], ["Sr", 0.1077, 0.7456, 0.8732], ["Ti", 0.595, 0.5739, 0.8154], ["Sr", 0.7337, 0.4352, 0.7352], ["O", 0.1978, 0.2387, 0.4613], ["O", 0.522, 0.1878, 0.7811], ["Sr", 0.7766, 0.7248, 0.9146]]}, "definitions": "The barrier for holes is the channel's valence edge less the insulator's, and that for electrons is the insulator's conduction edge less the channel's. By our own rule, the glass's valence edge passes over one filled level for every 20 anions, which in oxides usually puts it 0.2 to 0.7 eV under the highest, and with nitrogen can put it further. Its conduction edge passes over up to as many empty levels that are spread over fewer than ten atoms.", "run_times": ["r²SCAN and HSE06 on the channel's crystal in our DFT code (8 atoms): 26 s on 16 vCPUs (Intel Xeon).", "melt, quench and vibrations of the glass with PET-MAD, 6 runs (104 atoms): 2,027 to 2,237 s each on 4 vCPUs (AMD EPYC).", "r²SCAN relaxation of the glass in our DFT code, 6 runs (104 atoms): 113 to 345 s each on 16 vCPUs (AMD EPYC).", "levels of the glass in our DFT code, once with HSE06 and twice with dielectric-dependent PBE0, 6 runs (104 atoms): 245 to 674 s each on 16 vCPUs (AMD EPYC, Intel Xeon).", "melt and quench of the insulator on the channel with PET-MAD, 10 runs (221 atoms): 773 to 1,249 s each on 16 vCPUs (AMD EPYC, Intel Xeon).", "r²SCAN relaxation of the stack in our DFT code, 10 runs (221 atoms): 210 to 404 s each on 16 vCPUs (AMD EPYC, Intel Xeon)."]}